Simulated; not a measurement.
{"formula": "Ag2FeF5", "space_group": "Immm", "property": "refractive index and optical absorption", "method": {"name": "r²SCAN+U by independent particles, moved to HSE06's gap, without excitons, local fields, phonons or spin–orbit coupling", "program": "dft", "known_error": "We have no test on magnets, and in our tests on 54 other crystals with direct gaps over 1.2 eV, it missed the refractive index measured below the gap by 3% on average."}, "notes": ["In a magnet one shift for all transitions is crude, and those within an ion's own shell, which colour many such crystals, are missing.", "The onsets share the error of HSE06's gap. In our tests on 44 magnetic insulators of 3d metals, HSE06 missed the measured gap, mostly an edge of absorption, by 0.7 eV on average, and was usually too wide.", "The remaining notes are on the crystal's structure and ground state.", "In our tests on five chlorides and bromides, the gap in r²SCAN with a U was up to 1.5 eV too narrow. We have tested no fluoride, whose gap may be several eV too narrow.", "r²SCAN+U can choose the wrong magnetic order, or give one to a crystal that really has none."], "values": {"refractive_index_at_long_wavelengths": 1.71, "electronic_permittivity": 2.91, "refractive_index_at_589_nm": 1.75, "refractive_index_at_589_nm_by_polarisation": {"along a": 1.7, "along b": 1.76, "along c": 1.78}, "birefringence_at_long_wavelengths": 0.067, "birefringence_at_589_nm": 0.077, "abbe_number": 21, "onset_of_direct_absorption_at_1_per_μm_eV": 3.5, "onset_above_band_gap_eV": 0.09, "onset_of_direct_absorption_at_10_per_μm_eV": 3.65, "direct_absorption_at_589_nm_per_μm": 0, "efficiency_of_an_ideal_solar_cell_0.5_μm_thick_by_direct_absorption_percent": 1.3}, "structure": {"cell": {"a": 3.91, "b": 5.593, "c": 10.06}, "sites": [["Ag", "4i", 0, 0, 0.3527], ["Fe", "2a", 0, 0, 0], ["F", "2b", 0, 0.5, 0.5], ["F", "8l", 0, 0.2433, 0.1355]], "relaxed_in": "r²SCAN+U (U = 2.5 eV on Fe)", "starting_structure": "a calculated one from the Alexandria database"}, "ground_state": {"method": "r²SCAN+U", "program": "dft", "energy_above_hull_meV_per_atom": 0, "magnetic_order": "antiferromagnetic"}, "notes_on_the_results": {"notes": ["Every transition is moved up by 1.48 eV, which makes the least direct gap 3.48 eV, as in HSE06. The band gap in HSE06 is 3.41 eV, and without phonons nothing is absorbed between the two.", "The transition across r²SCAN+U's least direct gap is forbidden or nearly so: its Kane energy 2|p|²/m is under 0.01 eV. No transition at that point up to 3.0 eV higher has a mean Kane energy of 1 eV.", "Some polarisation reaches 1 per μm at 3.49 eV, and at 3.59 eV all of them do, a spread of 0.11 eV. By axis, it is first reached at 3.59 eV along a, 3.49 eV along b and 3.52 eV along c.", "Up to 10 eV, the mean ε₂, smoothed, has 5 peaks, of which the lowest in energy and the most prominent are 1.2 at 3.8 eV, 1.2 at 5.3 eV, 2.9 at 7.1 eV and 2.1 at 9.6 eV.", "The remaining notes are on the crystal's structure and ground state.", "The crystal's relaxation began in space group C2/c with 16 atoms in the primitive cell, and ended within 0.03 Å of the higher symmetry of space group Immm."]}, "run_times": {"this_property": ["HSE06 single point with band energies (16 atoms, 36 k-points, bands at 6 k-points, spin-polarised): 46 s on 16 vCPUs (AMD EPYC).", "r²SCAN+U single point with independent-particle optics, 2 runs (16 atoms, 180 k-points, spin-polarised): 58 s (1 k-point for the optics, 34 empty bands) and 20 min (58 empty bands) on 16 vCPUs (AMD EPYC).", "Together these used 5.9 vCPU-hours."]}}